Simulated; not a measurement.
{"formula": "CrBr2", "space_group": "C2/m", "property": "altermagnetism and spin splitting", "method": {"name": "r²SCAN+U+rVV10 (U = 1 eV on Cr)", "program": "dft", "known_error": "Its classing of a given order agreed with a second analysis for all 137 antiferromagnets in our tests, so it is as sure as the calculated order and structure."}, "notes": ["These values belong to the calculated collinear order, which may well not be the real one, and another order would have others.", "In the calculated order, spins are opposed in half of the Cr–Cr pairs at 3.64 Å and in 3/4 at 3.98 Å. The real crystal's pattern can be another.", "The remaining notes are on the crystal's structure and ground state.", "In our tests on five chlorides and bromides, the gap in r²SCAN with a U was up to 1.5 eV too narrow.", "r²SCAN+U+rVV10 can choose the wrong magnetic order, or give one to a crystal that really has none."], "caution": "The crystal's structure or ground state is in some doubt; see the notes after the results.", "values": {"is_altermagnet": false, "largest_spin_moment_within_a_sphere_μB": 3.56}, "structure": {"cell": {"a": 7.079, "b": 3.64, "c": 6.235, "beta": 94.61}, "sites": [["Cr", "2a", 0, 0, 0], ["Br", "4i", 0.3511, 0, 0.756]], "relaxed_in": "r²SCAN+U+rVV10 (U = 1 eV on Cr)", "starting_structure": "a calculated one from the Materials Project"}, "ground_state": {"method": "r²SCAN+U+rVV10", "program": "dft", "energy_above_hull_meV_per_atom": 0, "magnetic_order": "antiferromagnetic"}, "notes_on_the_results": {"notes": ["It isn't an altermagnet, since a translation takes one spin's atoms to the other's, which makes the two spins' bands the same at every k-point. None of the orders that were searched is one.", "The remaining notes are on the crystal's structure and ground state.", "The lowest calculated mixture of competing phases rests on the fitted energy of Cr, with which that metal's compounds are usually off by 0.1 eV for each of its atoms, and seldom by over 0.3. Alloys and other metal-rich compounds of Cr are left out in r²SCAN+U+rVV10, and one of them might lower the mixture.", "In its magnetic order, a distortion strains the crystal by up to 0.2% and shifts atoms by up to 0.02 Å, which is averaged out in the structure that is given."]}}